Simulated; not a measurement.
{"formula": "CdCr2Se4", "space_group": "Fd-3m", "property": "the electronic and static permittivities, Born charges and optical vibrations at Γ", "method": {"name": "the dielectric response, starting from the crystal as relaxed in r²SCAN0", "program": "our DFT code", "run_in": "r²SCAN, with HSE06's ε∞", "as_run": ["A magnet's response isn't set up here in r²SCAN0, so the crystal was relaxed again in r²SCAN. Its cell is then 0.6% larger, and its gap on the k-mesh is 0.89 eV."], "in_general": "Perturbation theory gives the electronic permittivity and, except in most magnets, the Born charges. Where it can't take the ground state's functional, another stands in. Harmonic vibrations give the ions' part. Against measurements, r²SCAN's electronic permittivity was typically 5% off (HSE06's 2%), at worst 31% high or 66% low, and the top frequency 3%. Across 120 crystals, r²SCAN's static permittivity was typically 4% off below 20, and 21% above. Our DFT code gives the electrons' response and force constants. A repeat uses VASP. Our own scripts take slopes where runs give only forces or Berry phases, impose symmetry and sum rules, find the modes, and apply Gonze and Lee's formulas.", "caveats": ["Our DFT code calculated the vibrations at Γ and the Born charges in r²SCAN, from the forces and the Berry phases with atoms moved, for the relaxed crystal, in its magnetic order. Perturbation theory here doesn't take that functional with spin, so the electronic permittivity is HSE06's, on the same structure. In our tests HSE06's electronic permittivity was 5% below the measured one in MnO, and 7 to 25% below PBEsol+U's in four oxides."]}, "notes": ["A magnet's response isn't set up here in r²SCAN0, so the crystal was relaxed again in r²SCAN. Its cell is then 0.6% larger, and its gap on the k-mesh is 0.89 eV.", "Our DFT code calculated the vibrations at Γ and the Born charges in r²SCAN, from the forces and the Berry phases with atoms moved, for the relaxed crystal, in its magnetic order. Perturbation theory here doesn't take that functional with spin, so the electronic permittivity is HSE06's, on the same structure. In our tests HSE06's electronic permittivity was 5% below the measured one in MnO, and 7 to 25% below PBEsol+U's in four oxides."], "structure": {"origin_choice": 2, "cell": {"a": 10.788}, "sites": [["Cd", "8a", 0.125, 0.125, 0.125], ["Cr", "16d", 0.5, 0.5, 0.5], ["Se", "32e", 0.2643, 0.2643, 0.2643]], "relaxed_in": "r²SCAN0", "starting_structure": "a measured one from the Crystallography Open Database"}, "values": {"electronic_permittivity": "8.77 (in HSE06, on the structure from r²SCAN)", "static_permittivity": 11.3, "refractive_index": "2.961 (in HSE06, on the structure from r²SCAN)", "birefringence": "0 (in HSE06, on the structure from r²SCAN)", "lowest_optical_vibration_at_Γ_in_cm⁻¹": "80 (in r²SCAN)", "highest_vibration_at_Γ_without_the_longitudinal_shift_in_cm⁻¹": "289 (in r²SCAN)", "highest_vibration_at_Γ_with_the_longitudinal_shift_in_cm⁻¹": 289}, "notes_on_the_results": {"notes": ["Electronic permittivity ε∞, with the ions held: 8.77. Well below the gap and above the vibrations, the mean gives a refractive index of 2.961.", "Born charges in e, as means over directions: Cd +2.33, Cr +2.02 (principal values +1.22, +1.22 and +3.62), Se −1.59.", "Static permittivity, with the ions free and the cell held: 11.3. Of the 2.58 that the ions add to the mean, 1.50 comes from the vibration at 256 cm⁻¹ (kinetic energy 77% Cr and 23% Se), 0.72 from that at 80 cm⁻¹ (50% Cd, 38% Se and 12% Cr) and 0.25 from that at 185 cm⁻¹ (55% Se, 29% Cd and 16% Cr). The polar vibrations' mean frequency, weighted by what each adds and taken over inverse squares, is 134 cm⁻¹.", "Optical vibrations at Γ, without the longitudinal shift, in cm⁻¹: 80* (×3), 83 (×3), 90 (×3), 137 (×3), 146 (×2), 148 (×2), 164 (×3), 185* (×3), 212 (×3), 214, 227 (×2), 231, 236 (×3), 256* (×3), 282* (×3), 289. Those marked * are infrared-active. The lowest one's kinetic energy is 50% Cd, 38% Se and 12% Cr, and the highest one's 92% Cr. With the field that a long polar wave brings, the polar vibrations reach 287 cm⁻¹ at most, so the highest frequency is still the 289 of one that isn't polar.", "For comparison, the crystal was relaxed again and calculated wholly in PBEsol, with a U of 2.8 eV on Cr. Its volume there is 1.3% smaller. That gives a mean electronic permittivity of 11.93 and a static one of 13.8, with the lowest vibration at 77 cm⁻¹."]}, "run_times": {"this_calculation": ["Our DFT code, r²SCAN single point, 3 runs (14 atoms, spin-polarised): from 28 s (3×3×3 k-mesh) to 40 s (128 k-points) on 4 vCPUs (Intel Xeon), summing to 1.8 min.", "Our DFT code, r²SCAN relaxation (14 atoms, 4×4×4 k-mesh, spin-polarised, 5 steps): 40 s on 16 vCPUs (Intel Xeon).", "Our DFT code, r²SCAN single point with band energies (14 atoms, 5×5×5 k-mesh, bands at 33 k-points, spin-polarised): 24 s on 16 vCPUs (Intel Xeon).", "Our DFT code, r²SCAN single point with band energies (14 atoms, 5×5×5 k-mesh, bands at 12 k-points, spin-polarised): 49 s on 4 vCPUs (Intel Xeon).", "Our DFT code, r²SCAN finite-difference Γ-point phonons with their ground state (14 atoms, 4×4×4 k-mesh, spin-polarised): 60 s on 16 vCPUs (AMD EPYC).", "Our DFT code, r²SCAN single point with Berry-phase polarisation, 5 runs (14 atoms, 5×5×5 k-mesh, spin-polarised): 36 s to 2.3 min each on 16 vCPUs (AMD EPYC), summing to 6.8 min.", "Our DFT code, HSE06 single point (14 atoms, 3×3×3 k-mesh, spin-polarised): 64 s on 16 vCPUs (AMD EPYC).", "Our DFT code, HSE06 DFPT permittivity and Born charges with their ground state (14 atoms, 3×3×3 k-mesh, 6×6×6 k-mesh for the field's response in a reduced basis, 2×2×2 k-mesh for the exact exchange in that response, spin-polarised): 25 min on 32 vCPUs (Intel Xeon).", "Our DFT code, PBEsol+U single point, 14 runs (14 atoms, spin-polarised): from 7 s (16 k-points, light settings) to 40 s (3×3×3 k-mesh) on 4 vCPUs (Intel Xeon), summing to 4.6 min.", "Our DFT code, PBEsol+U search for the lowest filling of the orbitals, 2 runs (14 atoms, 2×2×2 k-mesh, spin-polarised, light settings): 9 to 11 s each on 4 vCPUs (Intel Xeon).", "Our DFT code, PBEsol+U relaxation (14 atoms, 4×4×4 k-mesh, spin-polarised, 4 steps): 75 s on 4 vCPUs (Intel Xeon).", "Our DFT code, PBEsol+U single point with band energies, 2 runs (14 atoms, 5×5×5 k-mesh, spin-polarised): 34 s (bands at 19 k-points) and 49 s (bands at 33 k-points) on 4 vCPUs (Intel Xeon).", "Our DFT code, PBEsol+U DFPT Γ-point phonons, permittivity and Born charges with their ground state (14 atoms, 5×5×5 k-mesh, 10×10×10 k-mesh for the field's response in a reduced basis, spin-polarised): 14 min on 32 vCPUs (Intel Xeon).", "Together these used 24 vCPU-hours."]}}